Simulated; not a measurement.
{"title": "F₂ breaking its F–F bond, on bare anatase TiO₂(101)", "sort": "an etchant's dissociation", "process": "chemical etching, by neutral molecules or atoms in a vacuum, with no ions, light or solvent", "equation": "the surface + F₂(g) → F (on 1 O) + F (on 1 Ti)", "notation": "A star marks an atom that is bound to the rest of the solid, a dot a dangling bond, and (g) one molecule or atom in the gas.", "surface": "bare anatase TiO₂(101).", "molecules": ["F₂, fluorine"], "series": [{"series": "A molecule breaks one of its bonds on a bare surface (the surface: bare anatase TiO₂(101))", "what_changes": "the etchant", "here": "F₂"}, {"series": "A molecule breaks one of its bonds on a bare surface (the etchant: F₂)", "what_changes": "the surface and its site", "here": "bare anatase TiO₂(101)"}], "method": {"slab": "The slab was cut from the bulk crystal, with 4 corrugated layers, of which the lowest is held. Its back is bare and relaxed. For this record DFT relaxed all but the 36 held atoms of the slab's 144 (Ti₄₈O₉₆), in a periodic cell of 11.33 by 10.25 Å at 90° (1.16 nm²) that is 27.5 Å high. The cell's sides and the held atoms' places were set beforehand, with our DFT code, another plane-wave PAW code.", "dft": "Plane-wave PAW DFT in VASP 6.6.1, with a cutoff of 500 eV, the Γ point alone, Gaussian smearing of 0.01 eV and a dipole correction. Each gas is one molecule in a box, at the same cutoff. The PAW datasets are VASP's F_GW_new, O_GW_new and Ti_sv_GW, whose projectors are applied in real space on slabs. Structures were converged on r²SCAN+rVV10's own forces, to 0.03 eV/Å unless a doubt says otherwise, by our optimiser, in which a learned potential only chooses the next point. Each energy is then a single point from a fresh start, with its total moment held at a whole number. Where a closed shell on a slab had orbitals that polarise easily, or a narrow gap, a start with opposed moments was tried too, and a triplet if that won, if the gap was narrow or, in r²SCAN+rVV10, if one atom had filled and empty levels close together. A molecule with a small gap was tried at other total moments. Other methods began from r²SCAN+rVV10's moments, and on a slab kept an open shell's total. The lowest state is given, and that search can miss a lower one. The values in HSE06-D3(BJ), rev-vdW-DF2 and RPBE are such single points on r²SCAN+rVV10's structures, and not those methods' own minima or saddles. RPBE has no dispersion term, so can put a state that dispersion binds, as it does a large adsorbed molecule, far too high. Short launches in RPBE start each run, seed its spins, and print the charges of r²SCAN+rVV10's orbitals, which they then hold still. Their energies and forces, of which VASP can warn, aren't used. HSE06's exact exchange is on VASP's coarser grid (PRECFOCK = Fast), which by an estimate puts about 1% of such cases off by 0.02 to 0.05 eV, or over 10% of a small value.", "search": "Paths were searched with the potential PET-MAD (PET-MAD-S 1.6, learned from r²SCAN without spin), with D3(BJ) added. From 2 choices of reacting atoms it relaxed 112 poses with the bonds half made, tried to climb from 19 of them to saddles, and drove the bonds from 10 other starts, and found 11 paths, repeats included. 2 of the lowest paths were then tried in DFT. The record gives one that runs downhill from the gas if there is one, and otherwise the lowest, preferring those without side reactions. Each saddle has a negative curvature in DFT, and was followed down on both sides. A lower path, or another reaction altogether, may exist. Any barrier between the gas and the path's start wasn't searched for in DFT. Beside those counts, a second search from 40 new starts, with another learned potential, offered DFT one further path. The path that is given came from it. The lowest product was sought from poses of the whole gas, and then by 213 relaxations in another learned potential, with the fragments set down at random sites or as in like cases' products. DFT relaxed 4 of the forms that those searches gave. The times that are listed leave out those searches' runs on the potentials.", "zero_point_terms": "They are harmonic, from the vibrations of 11 atoms at and around the reacting bonds, with all the others held. DFT's are from central differences of 0.03 Å, which soften the turning of an X–H, so that a free H₂'s or HF's reads up to about 200i cm⁻¹. "}, "known_errors": ["This sort of step hasn't been checked against measurements. Where 17 saddles from the same search were set against experiments, mostly for small molecules on silicon and metals, r²SCAN+rVV10's energy from the gas was off by 0.38 eV on average (70% of their mean size), and too low in 16. These checks, and any counts of repeated searches, are from calculations in our DFT code, another code. The quickest 26 of 28 steps that were searched afresh in both codes had the same sort of outcome, though in one a search found only a part of the path. Their r²SCAN+rVV10 barriers and other energies differed by a mean 0.018 eV (under 2%), and by at most 0.05 eV but for two reaction energies (0.13 and 0.28 eV), whose searches probably found different products. The other 2 weren't compared.", "In a random 44 steps with a whole barrier, a harder search from another seed moved that by a mean 0.04 eV (3%), and lowered no highest saddle by over 0.05 eV, but in two it found only a barrier 0.3 or 0.5 eV (5 or 48%) higher. Of eight with a partial or stray path, it lowered one by 1.05 eV (75% of those barriers' mean). Of 11 with no barrier, it gave a saddle in one. ", "Energies are electronic ones, extrapolated to no smearing, with no zero-point, thermal or entropy terms and no spin–orbit coupling. They hold for this slab and coverage, and the slab's size wasn't varied for this case.", "The usual search tries only some starts, at nearby pairs of sites, so for a dissociation it can miss a much easier route, such as an attack from another side or by a farther atom."], "reacting_bonds": {"mechanism_searched": "One F–F bond parts. The halves were drawn towards open atoms of the surface, but are free to end anywhere, or to part further.", "site_and_mechanism": "with F drawn to Ti and F to O", "bonds_to_break": ["F145–F146"], "pairs_that_the_search_drew_together": ["Ti133–F145", "O141–F146"]}, "outcome": "One saddle was found on the path. The lowest product found is another form of F (on 1 O) + F (on 1 Ti).", "values": [{"quantity": "barrier", "definition": "The energy of the saddle less that of the path's start.", "eV": {"r²SCAN+rVV10": 0.01, "HSE06-D3(BJ)": 0.1, "rev-vdW-DF2": 0.0, "RPBE": 0.08}, "agreement": "The slab's 3 methods with dispersion span 0.10 eV.", "zero_point_term_to_add_eV": {"r²SCAN+rVV10": -0.01}}, {"quantity": "saddle's energy from the gas", "definition": "The energy of the saddle less that of the reactants apart. It's negative where the saddle lies below the gas's level.", "eV": {"r²SCAN+rVV10": -0.29, "HSE06-D3(BJ)": 0.01, "rev-vdW-DF2": -0.22, "RPBE": 0.19}, "agreement": "The slab's 3 methods with dispersion lie on both sides of zero, and span 0.30 eV, or 103% of r²SCAN+rVV10's value. RPBE, without dispersion, has the opposite sign to r²SCAN+rVV10.", "zero_point_term_to_add_eV": {"r²SCAN+rVV10": 0.01}}, {"quantity": "reverse barrier", "definition": "The energy of the saddle less that of the path's end.", "eV": {"r²SCAN+rVV10": 1.87, "HSE06-D3(BJ)": 1.94, "rev-vdW-DF2": 1.75, "RPBE": 1.73}, "agreement": "The slab's 3 methods with dispersion span 0.19 eV, or 10% of r²SCAN+rVV10's value.", "zero_point_term_to_add_eV": {"r²SCAN+rVV10": -0.02}}, {"quantity": "largest rise", "definition": "Each method's own largest rise from one state to a later one, between the reactants and the products, among the states that it calculated. In r²SCAN+rVV10 it's from the path's start to the saddle.", "eV": {"r²SCAN+rVV10": 0.01, "HSE06-D3(BJ)": 0.1, "rev-vdW-DF2": 0.0, "RPBE": 0.19}, "agreement": "The slab's 3 methods with dispersion span 0.10 eV.", "zero_point_term_to_add_eV": {"r²SCAN+rVV10": -0.01}}, {"quantity": "adsorption energy", "definition": "The energy of the path's start less that of the reactants apart. It's negative where the gas binds, before it reacts. Only places near the reacting sites were searched.", "eV": {"r²SCAN+rVV10": -0.3, "HSE06-D3(BJ)": -0.09, "rev-vdW-DF2": -0.22, "RPBE": 0.12}, "agreement": "The slab's 3 methods with dispersion agree on the sign, and span 0.21 eV, or 70% of r²SCAN+rVV10's value. RPBE, without dispersion, has the opposite sign to r²SCAN+rVV10.", "zero_point_term_to_add_eV": {"r²SCAN+rVV10": 0.01}}, {"quantity": "reaction energy", "definition": "The energy of the path's end less that of the reactants apart. It's negative where the step releases energy. The product is the minimum in which this path ends, and may not be the lowest.", "eV": {"r²SCAN+rVV10": -2.15, "HSE06-D3(BJ)": -1.93, "rev-vdW-DF2": -1.97, "RPBE": -1.54}, "agreement": "The slab's 3 methods with dispersion agree on the sign, and span 0.22 eV, or 10% of r²SCAN+rVV10's value. RPBE, without dispersion, has the same sign as r²SCAN+rVV10.", "zero_point_term_to_add_eV": {"r²SCAN+rVV10": 0.03}}, {"quantity": "reaction energy to the lowest product found", "definition": "The energy of the same bond's splitting, to the lowest product of a separate search over sites and conformers, which a learned potential proposed and DFT relaxed. No path to that product was calculated. This case's series take this value. In it F145 is bonded to Ti133; F146 is bonded to O139.", "eV": {"r²SCAN+rVV10": -2.36, "HSE06-D3(BJ)": -2.18, "rev-vdW-DF2": -2.18, "RPBE": -1.71}, "agreement": "The slab's 3 methods with dispersion agree on the sign, and span 0.18 eV, or 8% of r²SCAN+rVV10's value. RPBE, without dispersion, has the same sign as r²SCAN+rVV10."}], "rate_constants": {"about": "log₁₀ of rates in s⁻¹ over one saddle at one site, by harmonic transition-state theory. Each takes its method's energies, and r²SCAN+rVV10's quantum vibrations of the atoms that the zero-point terms cover, with those under 50 cm⁻¹ raised to that. The spread is that of the methods with dispersion. It isn't the whole error, since tunnelling, other paths, anharmonic motion and the other atoms' entropy are left out. None is given where a barrier is too low for the theory, or from a molecule that the method binds by under 3kT. They haven't been checked against measurements, and aren't rates of growth or etching.", "tables": [{"of": "From the gas over the saddle. It's for a free site and an ideal gas at 1 Torr, and holds while adsorbed molecules mostly desorb again. None is given where they would mostly fill the site.", "rates": [{"celsius": 25, "log10_per_second": {"r²SCAN+rVV10": null, "HSE06-D3(BJ)": 2.2, "rev-vdW-DF2": null, "RPBE": -0.9}}, {"celsius": 250, "log10_per_second": {"r²SCAN+rVV10": null, "HSE06-D3(BJ)": 2.5, "rev-vdW-DF2": 4.7, "RPBE": 0.7}}, {"celsius": 600, "log10_per_second": {"r²SCAN+rVV10": 4.5, "HSE06-D3(BJ)": 2.8, "rev-vdW-DF2": 4.1, "RPBE": 1.8}, "spread_in_decades": 1.7}]}, {"of": "From the path's start over the saddle. The molecule can desorb instead, so this doesn't rank gases by how readily they react.", "rates": [{"celsius": 25, "log10_per_second": {"r²SCAN+rVV10": null, "HSE06-D3(BJ)": 10.4, "rev-vdW-DF2": null, "RPBE": null}}]}, {"of": "Backwards from the path's end over the saddle.", "rates": [{"celsius": 25, "log10_per_second": {"r²SCAN+rVV10": -18.5, "HSE06-D3(BJ)": -19.7, "rev-vdW-DF2": -16.6, "RPBE": -16.3}, "spread_in_decades": 3.1}, {"celsius": 250, "log10_per_second": {"r²SCAN+rVV10": -5.0, "HSE06-D3(BJ)": -5.7, "rev-vdW-DF2": -3.9, "RPBE": -3.7}, "spread_in_decades": 1.8}, {"celsius": 600, "log10_per_second": {"r²SCAN+rVV10": 2.2, "HSE06-D3(BJ)": 1.7, "rev-vdW-DF2": 2.8, "RPBE": 2.9}, "spread_in_decades": 1.1}]}]}, "notes": ["In the potential, 9 of the 11 paths that were found reached the product with no saddle."], "states": {"about": "All of these are r²SCAN+rVV10's, unless a key names another method. An atom's number is its place in the cell, and a bonded neighbour is any atom within about 1.3 times the sum of the covalent radii, which at a saddle can be a mere contact. Energies count from the surface before the step, with any arriving gas far away. An imaginary wavenumber is from DFT's curvature along a direction that the optimiser's model gave, so its size is roughly a lower limit. A slab's gap and edges are those of the whole thin slab at its k-points, surface states and underside included, so they aren't the material's own. Where a molecule has no bound empty level, its LUMO is a state of its box. The dipole is the whole cell's, and is positive where its positive end is on top. Bader's charges are from VASP's smooth valence density, in basins that critic2 found, and in tests lay up to 0.23 e from those of our DFT code (about 6% of Si's, and 10% of H's). ", "in_order": [{"state": "the surface before the step", "is": "a minimum", "bonded_neighbours_Å": {"Ti133": "O109 1.77, O139 1.82, O128 1.97, O127 1.97, O123 2.03", "O141": "Ti135 1.82, Ti117 1.84"}, "bader_charges_e": {"Ti133": 2.27, "O141": -1.03}, "gap_eV": {"r²SCAN+rVV10": 2.89, "HSE06-D3(BJ)": 4.04}, "band_edges_from_the_vacuum_eV": {"r²SCAN+rVV10": {"highest_filled": -7.86, "lowest_empty": -4.97}, "HSE06-D3(BJ)": {"highest_filled": -8.58, "lowest_empty": -4.54}}, "dipole_e_Å": 0.0}, {"state": "the arriving gas", "is": "a molecule of F₂", "lengths_Å": {"F145–F146": 1.4}, "bonded_neighbours_Å": {"F145": "F146 1.40", "F146": "F145 1.40"}, "bader_charges_e": {"F145": 0.0, "F146": 0.0}, "homo_lumo_gap_eV": {"r²SCAN+rVV10": 4.66, "HSE06-D3(BJ)": 7.13}}, {"state": "the path's start", "is": "a minimum", "energy_eV": -0.3, "lengths_Å": {"F145–F146": 1.43, "Ti133–F145": 2.36, "O141–F146": 3.3}, "bonded_neighbours_Å": {"Ti133": "O109 1.78, O139 1.84, O128 1.97, O127 1.97, O123 2.03, F145 2.36", "O141": "Ti135 1.82, Ti117 1.84", "F145": "F146 1.43, Ti133 2.36", "F146": "F145 1.43"}, "bader_charges_e": {"Ti133": 2.29, "O141": -1.03, "F145": -0.06, "F146": 0.01, "sum over the atoms from the gas": -0.05}, "gap_eV": {"r²SCAN+rVV10": 1.55, "HSE06-D3(BJ)": 3.15}, "dipole_e_Å": 0.04}, {"state": "the saddle", "is": "a saddle", "energy_eV": -0.29, "lengths_Å": {"F145–F146": 1.45, "Ti133–F145": 2.47, "O141–F146": 2.34}, "bonded_neighbours_Å": {"Ti133": "O109 1.79, O139 1.82, O127 1.97, O128 1.97, O123 2.04, F145 2.47", "O141": "Ti135 1.83, Ti117 1.87", "F145": "F146 1.45, Ti133 2.47", "F146": "F145 1.45"}, "bader_charges_e": {"Ti133": 2.29, "O141": -1.0, "F145": -0.09, "F146": -0.01, "sum over the atoms from the gas": -0.09}, "gap_eV": {"r²SCAN+rVV10": 1.62, "HSE06-D3(BJ)": 3.1}, "dipole_e_Å": -0.01}, {"state": "the path's end", "is": "a minimum", "energy_eV": -2.15, "lengths_Å": {"F145–F146": 2.79, "Ti133–F145": 1.76, "O141–F146": 1.43}, "bonded_neighbours_Å": {"Ti133": "F145 1.76, O139 1.82, O127 1.97, O128 2.01, O109 2.13, O123 2.14", "O141": "F146 1.43, Ti135 2.05, Ti117 2.13", "F145": "Ti133 1.76", "F146": "O141 1.43"}, "bader_charges_e": {"Ti133": 2.37, "O141": -0.51, "F145": -0.6, "F146": -0.17, "sum over the atoms from the gas": -0.76}, "gap_eV": {"r²SCAN+rVV10": 2.89, "HSE06-D3(BJ)": 4.03}, "dipole_e_Å": -0.26}]}, "structures": {"about": "Positions in Å of the reacting groups and the atoms that hold them, with the vacuum along +z. The minima and saddles are r²SCAN+rVV10's. The slab is periodic in its plane, so two bonded atoms may be printed a cell apart.", "the path's start": "O109 1.88 1.98 16.45; Ti117 3.77 -1.31 17.39; O123 1.88 -0.92 17.40; O127 -0.02 0.53 18.13; O128 3.77 0.53 18.13; Ti133 1.88 1.03 17.96; Ti135 3.77 -4.09 17.93; O139 1.88 2.65 18.82; O141 3.76 -2.49 18.80; F145 1.84 0.69 20.30; F146 1.73 -0.68 20.68", "the saddle": "O109 1.88 1.98 16.46; Ti117 3.77 -1.30 17.37; O123 1.89 -0.91 17.37; O127 -0.01 0.54 18.14; O128 3.78 0.54 18.12; Ti133 1.88 1.04 17.98; Ti135 3.77 -4.09 17.93; O139 1.88 2.66 18.82; O141 3.78 -2.49 18.81; F145 1.86 0.24 20.32; F146 2.56 -1.02 20.15", "the path's end": "O109 1.86 2.03 16.52; Ti117 3.72 -1.13 17.21; O123 1.89 -0.91 17.42; O127 -0.04 0.56 18.12; O128 3.80 0.59 18.06; Ti133 1.86 1.00 18.38; Ti135 3.75 -4.19 17.84; O139 1.90 2.75 18.88; O141 3.89 -2.43 18.88; F145 1.90 0.32 20.01; F146 2.84 -2.31 19.84"}, "run_times": ["search for the step's paths with the learned potential PET-MAD and D3(BJ) (146 atoms): 4,695 s on 16 vCPUs (AMD EPYC).", "starts for a second search with the learned potential PET-MAD and D3(BJ) (146 atoms): 521 s on 8 vCPUs (AMD EPYC).", "searches for saddles and their ends with a learned potential, and not DFT (146 atoms): 161 s on one shared H100.", "single points on a second search's paths with the learned potential PET-MAD and D3(BJ) (146 atoms): 90 s on 4 vCPUs (AMD EPYC).", "r²SCAN+rVV10 relaxation in VASP, with the learned potential PET-MAD choosing the steps (144 atoms): 2,003 s on 16 vCPUs (AMD EPYC).", "r²SCAN+rVV10 single point in VASP, after a rough start in RPBE, 9 runs (144 to 146 atoms): 387 to 590 s each on 32 vCPUs (AMD EPYC, Intel Xeon).", "r²SCAN+rVV10 relaxation of a molecule in VASP, with the learned potential PET-MAD choosing the steps (2 atoms): 123 s on 8 vCPUs (AMD EPYC).", "r²SCAN+rVV10 single point of a molecule in VASP, after a rough start in RPBE (2 atoms): 95 s on 8 vCPUs (AMD EPYC).", "r²SCAN+rVV10 search for saddles and their ends in VASP, with the learned potential PET-MAD choosing the steps (146 atoms): 69,493 s on 32 vCPUs (AMD EPYC).", "r²SCAN+rVV10 relaxation in VASP, with the learned potential PET-MAD choosing the steps, 5 runs (146 atoms): 746 to 1,954 s each on 32 vCPUs (AMD EPYC).", "rev-vdW-DF2 single point in VASP, after a rough start in RPBE, 5 runs (144 to 146 atoms): 319 to 691 s each on 16 vCPUs (AMD EPYC).", "RPBE single point in VASP, after a rough start in RPBE, 5 runs (144 to 146 atoms): 332 to 612 s each on 16 vCPUs (AMD EPYC, Intel Xeon).", "HSE06-D3(BJ) single point in VASP, after a rough start in RPBE, 5 runs (144 to 146 atoms): 2,287 to 3,870 s each on 32 vCPUs (AMD EPYC, Intel Xeon).", "rev-vdW-DF2 single point of a molecule in VASP, after a rough start in RPBE (2 atoms): 82 s on 8 vCPUs (AMD EPYC).", "RPBE single point of a molecule in VASP, after a rough start in RPBE (2 atoms): 48 s on 8 vCPUs (AMD EPYC).", "HSE06-D3(BJ) single point of a molecule in VASP, after a rough start in RPBE (2 atoms): 30 s on 8 vCPUs (AMD EPYC).", "r²SCAN+rVV10 force constants by finite differences in VASP, 4 runs (144 to 146 atoms): 5,782 to 10,970 s each on 32 vCPUs (AMD EPYC, Intel Xeon).", "r²SCAN+rVV10 force constants by finite differences in VASP (2 atoms): 323 s on 8 vCPUs (AMD EPYC)."]}